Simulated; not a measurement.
{"formula": "Ba8In8O19", "space_group": "Cm", "property": "large polarons", "method": {"name": "r²SCAN, by Fröhlich's model and Feynman's solution of it, from the band masses, the Born charges and the vibrations at Γ", "program": "dft", "known_error": "In our tests on six simple semiconductors and halides, the electrons' coupling lay within 20% of the value that follows from measurements in five (listed by Devreese, arXiv:cond-mat/0004497) and was half of it in CuCl (whose measured phonon we took from memory), and holes, edges of d or f bands and compounds of Pb, Bi or Po weren't tested."}, "notes": ["Spin–orbit coupling is left out. Where an edge is made of the levels of In, other than s levels, it can change that carrier's mass severalfold, and the other values change with the mass.", "Masses are in electron masses, at the polar phonons' energy from each band edge, and α is the Fröhlich coupling. The model leaves out short-range forces, which can trap a carrier whatever its α.", "The remaining notes are on the crystal's structure and ground state.", "The gap of an oxide of Zn, Cd, In or tetravalent Sn in r²SCAN is often half the real one."], "structure": {"cell": {"a": 8.632, "b": 16.593, "c": 8.498, "beta": 91.66}, "sites": [["Ba", "4b", 0, 0.1372, 0], ["Ba", "4b", -0.0008, 0.36, 0.5024], ["Ba", "4b", 0.0183, 0.3614, 0.9884], ["Ba", "4b", 0.0235, 0.1454, 0.4871], ["In", "2a", 0.2398, 0, 0.7801], ["In", "2a", 0.3007, 0, 0.2261], ["In", "2a", 0.7503, 0, 0.3308], ["In", "2a", 0.8013, 0, 0.6852], ["In", "4b", 0.2585, 0.2526, 0.2419], ["In", "4b", 0.2576, 0.2527, 0.7441], ["O", "2a", 0.0053, 0, 0.8278], ["O", "2a", 0.365, 0, 0.9926], ["O", "2a", 0.5077, 0, 0.3554], ["O", "4b", 0.0074, 0.2412, 0.7469], ["O", "4b", 0.008, 0.2595, 0.2471], ["O", "4b", 0.2162, 0.1133, 0.2605], ["O", "4b", 0.2198, 0.3883, 0.7602], ["O", "4b", 0.2604, 0.2583, 0.4926], ["O", "4b", 0.2619, 0.243, 0.9933], ["O", "4b", 0.275, 0.1144, 0.702], ["O", "4b", 0.2832, 0.39, 0.2181]], "relaxed_in": "r²SCAN", "starting_structure": "a calculated one from the Materials Project"}, "values": {"electron_frohlich_coupling": 2.05, "electron_polaron_binding_meV": 105, "electron_polaron_mass_m_e": 0.79, "hole_frohlich_coupling": null, "hole_polaron_binding_meV": null, "hole_polaron_mass_m_e": null, "mean_longitudinal_polar_phonon_meV": 50}, "ground_state": {"method": "r²SCAN", "program": "dft", "energy_above_hull_meV_per_atom": 15, "magnetic_order": "none"}, "notes_on_the_results": {"notes": ["ε∞ is 4.39 and ε₀ is 15.7, and 1/ε∞ − 1/ε₀, as a mean over directions, is 0.163. The longitudinal polar modes that screen most lie between 29 and 77 meV.", "Electrons: the conductivity mass is 0.53, and α uses ⟨√m⟩² = 0.54. Summed over the polar modes, α is 2.05, and with a mean phonon of 50 meV the length √(ħ/2mω) is 11.9 Å. The polaron is bound by 105 meV, and its mass is 0.79.", "Holes: the conductivity mass is 3.8, and α uses ⟨√m⟩² = 5.0. Summed over the polar modes, α is 6.27, and with a mean phonon of 49 meV the length √(ħ/2mω) is 3.9 Å. The polaron is bound by 350 meV, and its mass is 93. With the band's anisotropy, the coupling is taken to add to the polaron's mass as α = 7.67 would in a round band. By direction and band, the masses run from about 1.8 to 14 or more, so one mass stands for them only roughly. The polaron's binding and mass are unsure, since so strongly coupled a carrier may well trap itself and hop, which a large polaron's model doesn't describe. None of these numbers for the holes counts as a value, since in r²SCAN another valley, or a flat stretch of the band, lies within 0.05 eV of their edge, and the model leaves that out."]}, "run_times": {"this_property": ["r²SCAN DFPT Γ-point phonons, permittivity and Born charges with their ground state (35 atoms, 32 k-points, further k-points of its own for the field's response): 4.5 min on 16 vCPUs (AMD EPYC).", "r²SCAN single point with band energies, 5 runs (35 atoms, 16 k-points): from 43 s (bands at 13 k-points) to 6.8 min (bands at 105 k-points) on 4 vCPUs (Intel Xeon 6975P-C), summing to 14 min.", "Together these used 2.2 vCPU-hours."]}}